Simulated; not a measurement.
{"formula": "Na4SnS4", "space_group": "P-42_1c", "property": "Pockels effect", "method": {"name": "r²SCAN perturbation theory for χ⁽²⁾, the Raman tensors, the Born charges and the vibrations at Γ, in a clamped cell at 0 K and at low optical frequency", "program": "The DFT code, with our own scripts for combining those by Veithen, Gonze and Ghosez's formula", "known_error": "In our tests on ten bulk crystals with gaps over 1.5 eV in r²SCAN, a main entry was typically 16% from the measured one and 0.6 to 1.3 times it, but three or four times off against films of AlN and GaN, and other entries were rougher."}, "notes": ["r is in Voigt's notation, with x, y and z along a, b and c. Symmetry gives the entries that aren't listed, and all change sign in the inverted crystal.", "Each largest value is over all polarisations of the light and directions of the field. The field's sense, which isn't given, is the one that makes r positive, and its parts' signs follow that.", "A field E changes the refractive index n by −n³rE/2.", "A direction in square brackets is a lattice vector's.", "The values leave out spin–orbit coupling.", "The remaining notes are on the crystal's structure and ground state.", "The gap in r²SCAN is typically 20 to 30% too narrow, by our tests."], "structure": {"cell": {"a": 7.827, "c": 6.965}, "sites": [["Na", "8e", 0.0925, 0.303, 0.4702], ["Sn", "2a", 0, 0, 0], ["S", "8e", 0.0943, 0.7605, 0.8107]], "relaxed_in": "r²SCAN", "starting_structure": "a calculated one from the Materials Project"}, "values": {"largest_r_pm_per_V": 1.43, "largest_n3r_pm_per_V": 10.6, "largest_n3r_over_the_permittivity_along_the_field_pm_per_V": 1.36, "of_the_largest_r": {"light_polarised": "at θ = 51° from z and φ = 45° from x", "field": "at θ = 63° from z and φ = 45° from x", "electrons_part_pm_per_V": 1.58, "ions_part_pm_per_V": -0.14, "clamped_permittivity_along_the_field": 8.11, "vibrations_that_give_most": [{"frequency_cm-1": 336, "part_pm_per_V": -0.73, "kinetic_energy": "78% on S and 21% on Sn"}, {"frequency_cm-1": 91, "part_pm_per_V": 0.46, "kinetic_energy": "56% on Na and 39% on S"}, {"frequency_cm-1": 120, "part_pm_per_V": -0.36, "kinetic_energy": "84% on Na"}]}, "of_the_largest_n3r_over_the_permittivity": {"light_polarised": "along [111]", "field": "at θ = 43° from z and φ = 45° from x", "refractive_index": 1.953, "r_pm_per_V": 1.37, "electrons_part_pm_per_V": 1.56, "ions_part_pm_per_V": -0.19, "clamped_permittivity_along_the_field": 7.5, "vibrations_that_give_most": [{"frequency_cm-1": 336, "part_pm_per_V": -0.52, "kinetic_energy": "78% on S and 21% on Sn"}, {"frequency_cm-1": 207, "part_pm_per_V": 0.46, "kinetic_energy": "75% on S and 24% on Na"}]}, "r_pm_per_V": {"r41": -1.31, "r63": -1.07}, "electrons_parts_pm_per_V": {"r41": -1.39, "r63": -1.35}, "ions_parts_pm_per_V": {"r41": 0.08, "r63": 0.28}, "refractive_indices_for_light_polarised": {"across c": 1.961, "along c": 1.934}}, "ground_state": {"method": "r²SCAN", "program": "dft", "energy_above_hull_meV_per_atom": 0, "magnetic_order": "none"}, "notes_on_the_results": {"notes": ["The electrons' response keeps r²SCAN's own gap, which is about 2.6 eV on its k-mesh, though a mesh can miss the band edges. The cell is clamped, as above its acoustic resonances, so the part that a piezoelectric strain adds is left out.", "The product n³r is largest for about the same light and field as r."]}, "run_times": {"this_property": ["r²SCAN DFPT Raman tensors and χ⁽²⁾ with their ground state (18 atoms, 36 k-points, further k-points of its own for the field's response): 83 s on 16 vCPUs (AMD EPYC).", "r²SCAN DFPT Γ-point phonons, permittivity and Born charges with their ground state (18 atoms, 36 k-points, further k-points of its own for the field's response): 3.9 min on 4 vCPUs (Intel Xeon Platinum 8175M).", "Together these used 38 vCPU-minutes."]}}